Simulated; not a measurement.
{"formula": "C14H15O22S4Sc3", "space_group": "P-1", "property": "one free layer's structure and bands, and the energy to peel it off the crystal", "method": {"name": "r²SCAN+rVV10, with HSE06 for the gap that is marked so", "program": "dft", "known_error": "In our tests its exfoliation energies lay within the wide scatter of measurements for three crystals and 35% under the one measurement for a fourth, the gaps of 11 monolayers were on average a fifth narrower than tunnelling spectra give on a substrate (which itself narrows them), and the ionisation energies of three dichalcogenides were within 0.15 eV of the usual values on a substrate, so that with the narrow gaps their affinities came out 0.4 to 0.6 eV too large, while wide-gap BN's ionisation energy was 1.5 eV too small. Those tests were all without HSE06."}, "notes": ["Energies are for each Å² that the layer has in the crystal.", "The layers touch through hydrogen atoms and may be held by hydrogen bonds, which hold none of the crystals in our tests.", "Here k is in the reciprocal vectors of the layer's cell.", "The layer's values leave out spin–orbit coupling.", "The shortest contact between the crystal's layers is H–O.", "The layer was relaxed with about 14 Å of vacuum between its images, keeping its symmetry, and wasn't tested for distortions or unstable vibrations. Its cell is converged to about 0.3% by its stress, with any steps made between relaxations in fixed cells.", "The space group and the ground state are the bulk crystal's, as are the sizes of the errors in the later notes, though their warnings about the method hold for the layer too.", "The remaining notes are on the crystal's structure and ground state.", "The gap in r²SCAN+rVV10 is typically 20 to 30% too narrow, by our tests."], "caution": "Some of these results are doubtful; see the notes after them.", "values": {"exfoliation_energy_meV_per_Å2": 25.1, "exfoliation_energy_meV_per_atom": 38, "exfoliation_energy_without_relaxing_the_layer_meV_per_Å2": 38.4, "layer_band_gap_eV": 3.78, "layer_gap_is_direct": null, "layer_least_direct_gap_eV": 3.8, "layer_least_direct_gap_at": "k = (0.5, −0.5)", "layer_band_gap_hse06_eV": 4.72, "layer_ionisation_energy_eV": 8.01, "layer_electron_affinity_eV": 4.23, "layer_magnetic_order": "none", "layer_thickness_between_outermost_nuclei_Å": 8.5, "layer_strain_when_freed_percent": {"least": -3.2, "greatest": 0.1}, "layer_spacing_in_the_crystal_Å": 6.98, "shortest_contact_between_layers_Å": 1.69}, "structure": {"free_layer": {"layer_group_in_its_standard_setting": "p-1", "cell": {"a": 9.159, "b": 9.436, "gamma": 101.89}, "columns": ["element", "x", "y", "height_Å"], "atoms": [["Sc", 0.6083, 0.7609, -0.18], ["Sc", 0.0, 0.0, 0.0], ["Sc", 0.3917, 0.2391, 0.18], ["H", 0.571, 0.7682, -2.948], ["H", 0.1726, 0.2573, -2.925], ["H", 0.6402, 0.9341, -2.545], ["H", 0.7733, 0.4037, -1.876], ["H", 0.2018, 0.683, -1.297], ["H", 0.6101, 0.1331, -1.072], ["H", 0.2744, 0.9818, -0.599], ["H", 0.5, 0.0, 0.0], ["H", 0.7256, 0.0182, 0.599], ["H", 0.3899, 0.8669, 1.072], ["H", 0.7982, 0.317, 1.297], ["H", 0.2267, 0.5963, 1.876], ["H", 0.3598, 0.0659, 2.545], ["H", 0.8274, 0.7427, 2.925], ["H", 0.429, 0.2318, 2.948], ["C", 0.1192, 0.3427, -2.577], ["C", 0.9645, 0.3186, -2.474], ["C", 0.2029, 0.474, -2.151], ["C", 0.8935, 0.4243, -1.983], ["C", 0.1354, 0.5825, -1.669], ["C", 0.9805, 0.5578, -1.59], ["C", 0.9121, 0.6727, -0.974], ["C", 0.0879, 0.3273, 0.974], ["C", 0.0195, 0.4421, 1.59], ["C", 0.8646, 0.4175, 1.669], ["C", 0.1065, 0.5757, 1.983], ["C", 0.7971, 0.526, 2.151], ["C", 0.0355, 0.6814, 2.474], ["C", 0.8809, 0.6573, 2.577], ["O", 0.9036, 0.1129, -4.25], ["O", 0.4694, 0.5501, -3.28], ["O", 0.7148, 0.1227, -2.537], ["O", 0.6039, 0.8349, -2.22], ["O", 0.9471, 0.0513, -1.954], ["O", 0.4214, 0.3482, -1.7], ["O", 0.4388, 0.5931, -0.906], ["O", 0.7729, 0.6474, -0.797], ["O", 0.9991, 0.7891, -0.633], ["O", 0.231, 0.0637, -0.36], ["O", 0.5529, 0.1246, -0.241], ["O", 0.4471, 0.8754, 0.241], ["O", 0.769, 0.9363, 0.36], ["O", 0.0009, 0.2109, 0.633], ["O", 0.2271, 0.3526, 0.797], ["O", 0.5612, 0.4069, 0.906], ["O", 0.5786, 0.6518, 1.7], ["O", 0.0529, 0.9487, 1.954], ["O", 0.3961, 0.1651, 2.22], ["O", 0.2852, 0.8773, 2.537], ["O", 0.5306, 0.4499, 3.28], ["O", 0.0964, 0.8871, 4.25], ["S", 0.8734, 0.1389, -2.88], ["S", 0.3987, 0.4947, -2.051], ["S", 0.6013, 0.5053, 2.051], ["S", 0.1266, 0.8611, 2.88]], "relaxed_in": "r²SCAN+rVV10"}, "bulk_crystal": {"cell": {"a": 7.384, "b": 9.182, "c": 9.662, "alpha": 100.47, "beta": 97.7, "gamma": 105.63}, "sites": [["Sc", "1a", 0, 0, 0], ["Sc", "2i", 0.0518, 0.3914, 0.2363], ["H", "1c", 0, 0.5, 0], ["H", "2i", 0.1231, 0.4231, 0.8749], ["H", "2i", 0.1764, 0.7837, 0.9921], ["H", "2i", 0.1875, 0.8241, 0.3453], ["H", "2i", 0.2576, 0.2719, 0.6105], ["H", "2i", 0.4269, 0.4953, 0.1573], ["H", "2i", 0.3994, 0.9179, 0.7999], ["H", "2i", 0.4252, 0.4119, 0.2871], ["C", "2i", 0.1466, 0.1065, 0.3367], ["C", "2i", 0.2218, 0.055, 0.4645], ["C", "2i", 0.2332, 0.9042, 0.4496], ["C", "2i", 0.2721, 0.1563, 0.5996], ["C", "2i", 0.2963, 0.8573, 0.5712], ["C", "2i", 0.3383, 0.1066, 0.7183], ["C", "2i", 0.3528, 0.9573, 0.7058], ["O", "2i", 0.011, 0.4594, 0.877], ["O", "2i", 0.0657, 0.7953, 0.9328], ["O", "2i", 0.1114, 0.2347, 0.3583], ["O", "2i", 0.1211, 0.0177, 0.2147], ["O", "2i", 0.1606, 0.5749, 0.428], ["O", "2i", 0.2098, 0.6244, 0.6887], ["O", "2i", 0.2718, 0.133, 0.9742], ["O", "2i", 0.3433, 0.4367, 0.2113], ["O", "2i", 0.3485, 0.3685, 0.8807], ["O", "2i", 0.4037, 0.7483, 0.0519], ["O", "2i", 0.4818, 0.6512, 0.5735], ["S", "2i", 0.2891, 0.6626, 0.5631], ["S", "2i", 0.3956, 0.2263, 0.8935]], "relaxed_in": "r²SCAN+rVV10", "starting_structure": "a measured one from the Crystallography Open Database"}}, "ground_state": {"method": "r²SCAN+rVV10", "program": "dft", "energy_above_hull_meV_per_atom": 128, "magnetic_order": "none"}, "notes_on_the_results": {"notes": ["The layer changes its shape when it's freed, with atoms moving by up to 1.1 Å.", "The layer's gap comes out indirect, with its valence top at k = (0.5, 0) and its conduction bottom at k = (0.5, −0.5), but by under 0.1 eV, too little for the method to settle.", "In HSE06, by the DFT code, at the same positions and without spin–orbit coupling, the layer's gap is 4.72 eV, direct or nearly so. The crystal's gap in HSE06 is 4.58 eV."]}, "run_times": {"this_property": ["r²SCAN+rVV10 single point, 9 runs (58 atoms): from 13 s (36 k-points) to 18 s (9 k-points, cell with vacuum) on 16 vCPUs (AMD EPYC), summing to 2.5 min.", "r²SCAN+rVV10 relaxation in a fixed cell, 8 runs (58 atoms): from 34 s (9 k-points, cell with vacuum, 8 steps) to 55 s (9 k-points, cell with vacuum, 12 steps) on 16 vCPUs (AMD EPYC), summing to 5.8 min.", "r²SCAN+rVV10 single point with band energies, 2 runs (58 atoms, 9 k-points, cell with vacuum): 51 s (bands at 38 k-points) and 71 s (bands at 45 k-points) on 16 vCPUs (AMD EPYC).", "HSE06 single point with band energies, 2 runs (58 atoms): 33 s (12 k-points, bands at 2 k-points) and 57 s (4 k-points, bands at 4 k-points, cell with vacuum) on 32 vCPUs (AMD EPYC).", "Together these used 3.6 vCPU-hours."]}}